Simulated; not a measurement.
{"formula": "Al4SbAs3", "space_group": "P-43m", "property": "core-level shift in X-ray photoemission", "of": {"line": "Sb 3d", "reference": "antimony, in space group 166"}, "method": {"name": "r²SCAN without spin–orbit coupling, with a core electron taken out of one atom in a supercell of 32 atoms, and the valence electrons relaxed (ΔSCF). Our own script subtracts the reference crystal's result", "program": "VASP 6.6.1, with our DFT code and pydefect 0.10.1 for a charged supercell's images", "known_error": "In our tests on 31 lines of mostly covalent crystals with a gap and no oxygen or halogen, it missed the measured shifts by 0.3 eV on average, usually too high, and by about 0.9 in diamond, AlN and ZnS, while in ionic oxides most shifts were about 1 eV too high."}, "notes": ["The hole leaves the supercell charged. The screening part includes a correction of +0.26 eV for its periodic images, with the electrons' permittivity of 8.8 that our DFT code gives in r²SCAN.", "Counted from the valence band's top, as the known error's measurements of such crystals are too, a shift tells as much of that top as of the atom's charge. Counted from the Fermi level, as most spectra are, the line would lie higher by up to that top's real distance from the conduction band. The top is r²SCAN's, whose error differs between kinds of state, so a small shift between two crystals with unlike tops may be the functional's.", "If the valence band's top is mainly of the p states of Sb, spin–orbit coupling would raise it, and the shift with it, by tenths of an eV.", "A positive shift is a higher binding energy than the reference's. The initial-state part is from the level's depth in the ground state, and the screening part is positive where the hole is screened less well than in the reference. Satellites, vibrations and surfaces are left out.", "The level's depth is from the crystal's own cell, and the screening part from two runs of the supercell with the same settings, with the hole and without. There the hole's atom is a species of its own, and the others may have softer PAW files.", "The reference was calculated at its measured structure.", "The remaining notes are on the crystal's structure and ground state.", "Without spin–orbit coupling, a narrow gap in r²SCAN+rVV10 of a compound of Sb, Te, Hg or Tl can be too wide as well as too narrow.", "With spin–orbit coupling a gap in r²SCAN+rVV10 is usually too narrow, so it needn't be nearer the real one than the gap without."], "structure": {"cell": {"a": 5.79}, "sites": [["Al", "4e", 0.2591, 0.2591, 0.2591], ["Sb", "1a", 0, 0, 0], ["As", "3c", 0, 0.5, 0.5]], "relaxed_in": "r²SCAN+rVV10", "starting_structure": "an ordered model of a disordered alloy, made by putting other elements into a structure from the Materials Project or the Crystallography Open Database and relaxing it with the learned potential PET-OMat"}, "values": {"binding_energy_from_the_valence_band_top_eV": 526.94, "binding_energy_shift_eV": -1.26, "initial_state_part_eV": -1.93, "screening_part_eV": 0.67, "counted_from": "the valence band's top", "reference_counted_from": "the Fermi level"}, "ground_state": {"method": "r²SCAN+rVV10", "program": "our DFT code", "energy_above_hull_meV_per_atom": 30, "magnetic_order": "none"}, "run_times": {"this_property": ["Our DFT code, r²SCAN DFPT permittivity and Born charges with their ground state (8 atoms, 256 k-points, 9×9×9 k-mesh for the density and further k-points of its own for the field's response): 50 s on 16 vCPUs (AMD EPYC).", "pydefect, image-charge correction: 2 s on 4 vCPUs (AMD EPYC).", "Its runs, timed or not, include those on its reference."]}}